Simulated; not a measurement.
{"formula": "Zr2AuC", "space_group": "Cmcm", "property": "optical response and colour of a metal", "method": {"name": "r²SCAN", "program": "dft", "known_error": "In our tests on 21 metals, its reflectance near 633 nm missed the measured one by 4 percentage points in the median, but by 19 to 28 in copper, TiN and AuAl₂, and in an earlier test by 38 in VN."}, "notes": ["The spectrum is that of independent particles, without local fields or spin–orbit coupling. The free electrons' damping isn't calculated, but taken as 0.1 eV. The transitions between bands are smeared by 0.1 eV, and their lifetimes, which would smooth peaks and dips, are left out.", "A reflectance is a flat surface's at normal incidence, and the colour is that of its mirror reflection in daylight. They and ε are means over polarisations. The film is free-standing and has that mean ε, and the sunlight is AM1.5G. The sphere is far smaller than the wavelength, and a value for a range is a mean over photon energy.", "r²SCAN puts the filled d bands of Au too high, so any transitions from them begin too low, in a true metal by some tenths of an eV.", "The lowest plasmon is taken as the first energy at which ε₁ rises through zero with an ε₂ under 2, or under 5 if that zero is sharp. The strongest peak of energy loss can lie far higher. Over 8 eV ε₁ often grazes zero, so the plasmon can be many eV wide, and another zero could have counted. Its energy hasn't been tested against measurement."], "structure": {"cell": {"a": 3.277, "b": 17.309, "c": 4.698}, "sites": [["Zr", "4c", 0, 0.1034, 0.25], ["Zr", "4c", 0, 0.2891, 0.25], ["Au", "4c", 0, 0.4555, 0.25], ["C", "4c", 0, 0.6962, 0.25]], "relaxed_in": "r²SCAN", "starting_structure": "a calculated one from the Open Quantum Materials Database"}, "values": {"unscreened_plasma_energy_of_free_electrons_eV": 3.34, "least_unscreened_plasma_energy_over_polarisations_eV": 2.9, "polarisation_of_plasmon_and_onset": "along a", "lowest_plasmon_eV": 15.23, "interband_onset_eV": null, "reflectance_percent": {"450 nm": 44, "550 nm": 46, "633 nm": 46, "650 nm": 46}, "permittivity_at_633_nm": {"ε1": 4.4, "ε2": 16}, "interband_ε2": {"0.5 eV": 57, "0.75 eV": 41, "1 eV": 27, "1.25 eV": 18, "1.5 eV": 17, "2 eV": 16, "3 eV": 12, "5 eV": 9.3}, "colour_CIELAB": {"L*": 73, "a*": 1, "b*": 2, "C*": 3}, "sunlight_absorbed_by_an_opaque_piece_percent": 48, "daylight_through_a_10_nm_film_percent": 29, "width_of_hyperbolic_range_eV": 0.0, "absorption_of_a_small_sphere_in_water_um2_per_um3": {"400 to 700 nm": 15, "700 to 1350 nm": 6.6}, "mean_interband_ε2_from_800_to_2500_nm": 30}, "ground_state": {"method": "r²SCAN", "program": "dft", "energy_above_hull_meV_per_atom": 0, "magnetic_order": "none"}, "notes_on_the_results": {"notes": ["The free electrons' plasma energy is 3.34 eV (3.9 along a, 2.9 along b and 3.2 along c). The plasmon is given for light polarised along a, where the crystal conducts best. That polarisation's ε₁ first rises through zero at 1.79 eV, but with an ε₂ of 14 that is too damped to count as a plasmon. The lowest zero that is sharp, or has little loss, is the plasmon at 15.23 eV.", "Up to 8 eV, the mean ε₂ of the transitions between bands has a local peak of 9.7 at 6.6 eV. For light polarised along a, the ε₂ of the transitions between bands is already over 1 at 0.3 eV, the lowest energy that is looked at, so no onset is given. A clear window, in which it stays under 1 just above the plasmon, is looked for only where the plasmon lies under 5 eV.", "At 633 nm, depending on the polarisation, it reflects 45% along a, 48% along b and 46% along c, a contrast of 3 points.", "The absorption of a small sphere of it in water has no strong, clear peak between 0.5 and 5 eV, but rises to 43 μm² per μm³ by 5 eV. The sphere's plasmon needs ε₁ near −3.5 and a small ε₂.", "From 1.05 eV to 1.79 eV, ε₁ is negative for one polarisation and positive for another, and that is the widest of several such stretches. But to count as hyperbolic it has to be larger in size than ε₂ in both, and no such range is 0.05 eV wide. Within that stretch it comes nearest at 1.21 eV, where ε is −12 + 24i along a, −2.1 + 23i along b and 6.1 + 12i along c."]}, "run_times": {"this_property": ["r²SCAN single point with independent-particle optics (8 atoms, 450 k-points, 225-point k-mesh for the optics, 109 bands, k·p interpolation between the k-points): 66 s on 4 vCPUs (AMD EPYC)."]}}